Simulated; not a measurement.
{"formula": "Pd7Cu2Ag3", "space_group": "Fmmm", "property": "relaxed structure and formation energy", "method": {"name": "r²SCAN", "program": "dft", "known_error": "On alloys and other crystals with few anions or none in our tests, it missed measured formation enthalpies by 0.05 eV per atom and volumes by 1.5% on average. Its competing phases and elements may have used any of our builds. Put on one zero, their energies agreed within 0.13 meV per atom in nine of ten, but about one magnetic run in fifty ended in another state."}, "notes": ["A learned potential took the relaxation's first steps, and DFT finished it. No distortion of lower symmetry was looked for, except any that an order of spins or orbitals brings, so the crystal may be unstable against one.", "The hull is built from a list of measured and predicted phases of these elements, in the same method. Most of those were relaxed by a learned potential and then loosely by DFT, which in a few left the potential's cell as it was.", "In our tests the cohesive energies of 22 transition metals missed by 0.4 eV per atom on average, and a compound carries its elements' errors in proportion.", "The states at the Fermi level are averaged over about 0.1 eV.", "A label such as Pd1 counts that element's sites, in the structure's order.", "The formation energy is relative to fcc Pd (ferromagnetic in r²SCAN, unlike the real metal; the moments lower that metal by about 10 meV per Pd atom), fcc Cu and fcc Ag.", "Our list of phases has no other structure of this formula, so none was compared."], "values": {"formation_energy_eV_per_atom": -0.038, "energy_above_hull_meV_per_atom": 42, "cohesive_energy_eV_per_atom": 3.8, "band_gap_eV": 0.0, "states_at_fermi_level_per_eV_per_atom": 0.51, "unenhanced_sommerfeld_coefficient_mJ_per_K2_per_mol_of_atoms": 1.2, "density_g_per_cm3": 11.07, "volume_Å3_per_atom": 14.95, "magnetic_order": "none", "dimensions_of_bonding": 3, "is_polar": false, "nearest_neighbours_Å": {"Cu–Ag": 2.72, "Pd–Pd": 2.72, "Pd–Ag": 2.75}, "neighbours": {"Pd1": "4 Ag (2 at 2.75 and 2 at 2.79 Å) and 8 Pd at 2.79 Å [cuboctahedron]", "Pd2": "4 Pd (2 at 2.72 and 2 at 2.75 Å), 4 Ag at 2.75 Å and 4 Cu at 2.77 Å [cuboctahedron]", "Pd3": "6 Pd at 2.72 to 2.81 Å, 2 Cu at 2.75 Å and 4 Ag (2 at 2.78 and 2 at 2.79 Å) [cuboctahedron]", "Cu": "4 Ag (1 at 2.72, 1 at 2.74 and 2 at 2.76 Å) and 8 Pd (4 at 2.75 and 4 at 2.77 Å) [cuboctahedron]", "Ag1": "2 Cu at 2.74 Å and 10 Pd (2 at 2.75 and 8 at 2.79 Å) [cuboctahedron]", "Ag2": "3 Cu (1 at 2.72 and 2 at 2.76 Å) and 9 Pd (4 at 2.75, 4 at 2.78 and 1 at 2.79 Å) [cuboctahedron]"}, "shortest_distances_of_other_pairs_Å": {"Ag–Ag": 3.83, "Cu–Cu": 3.9}, "lowest_mixture_of_other_formulas": [{"formula": "PdAg", "space_group": "R-3m", "share_of_atoms": 0.5, "formation_energy_eV_per_atom": -0.076, "structure_is_from": "the Materials Project"}, {"formula": "PdCu", "space_group": "Pm-3m", "share_of_atoms": 0.333, "formation_energy_eV_per_atom": -0.124, "structure_is_from": "the Materials Project"}, {"formula": "Pd", "share_of_atoms": 0.167}], "energy_above_that_mixture_meV_per_atom": 42}, "structure": {"cell": {"a": 5.51, "b": 7.889, "c": 16.504}, "sites": [["Pd", "4a", 0, 0, 0], ["Pd", "8f", 0.25, 0.25, 0.25], ["Pd", "16j", 0.25, 0.25, 0.0852], ["Cu", "8i", 0, 0, 0.3338], ["Ag", "4b", 0, 0, 0.5], ["Ag", "8i", 0, 0, 0.1692]], "relaxed_in": "r²SCAN", "before_relaxation": {"source": "a calculated one from the Alexandria database", "space_group": "Fmmm", "cell": {"a": 5.596, "b": 7.987, "c": 16.668}, "sites": [["Pd", "4a", 0, 0, 0], ["Pd", "8f", 0.25, 0.25, 0.25], ["Pd", "16j", 0.25, 0.25, 0.085], ["Cu", "8i", 0, 0, 0.3336], ["Ag", "4b", 0, 0, 0.5], ["Ag", "8i", 0, 0, 0.1691]]}}, "notes_on_the_results": {"notes": ["No lower state came from starting with parallel spins."]}, "run_times": {"relaxation_and_ground_state": ["The learned potential PET-MAD, first guess at the structure, which DFT may not use (12 atoms): 9 s on 4 vCPUs (AMD EPYC).", "r²SCAN single point, 5 runs (12 atoms): from 15 s (189 k-points, light settings) to 42 s (495 k-points) on 4 vCPUs (Intel Xeon), summing to 2.3 min.", "r²SCAN relaxation (12 atoms, 240 k-points, 6 steps): 13 s on 16 vCPUs (Intel Xeon).", "r²SCAN single point with band energies (12 atoms, 256 k-points, bands at 206 k-points): 39 s on 16 vCPUs (Intel Xeon).", "Together these used 24 vCPU-minutes."]}}